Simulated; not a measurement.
{"material": "amorphous Si₈₉N₁₁ at 2.247 g/cm³", "nominal_atomic_percent": {"N": 11.0, "Si": 89.0}, "how_its_cells_were_made": "Learned potentials (NEPs) cooled 6 melts of about 100 atoms (starting temperature 2500 to 3100 K) at 4.4 to 21 K/ps, at the stated density. Of several coolings of each, the amorphous one of lowest energy was annealed by the learned potential PET-MAD. The amorphous ones were 4 from NEP89 and 2 from the NEP fitted to PBEsol. VASP, in r²SCAN+rVV10 without spin, then relaxed each glass's atoms at 0 K. Springs hindered gas molecules from forming while it was hot. The density is an input. So fast a quench leaves far more dangling bonds than a real film has, and the composition may really crystallise or unmix.", "cell": "Number 6 of 6. One cell's values scatter about the glass's.", "atoms_in_the_cell": {"N": 10, "Si": 87}, "structure": {"method": "A learned potential's quench, last relaxed in r²SCAN+rVV10 by our DFT code.", "cubic_cell_side_angstrom": 12.406, "positions_angstrom": {"N": [[2.11, 9.99, 8.41], [9.66, 7.23, 6.37], [5.93, 9.9, 6.34], [3.41, 9.07, 10.67], [1.69, 11.32, 10.86], [4.5, 8.43, 8.21], [0.56, 8.8, 10.46], [2.79, 7.06, 4.18], [7.21, 7.83, 7.6], [2.14, 7.57, 6.89]], "Si": [[6.17, 0.29, 4.85], [7.31, 3.98, 0.68], [0.38, 3.37, 6.05], [5.72, 0.27, 8.99], [2.75, 6.29, 5.8], [5.51, 4.74, 3.98], [7.21, 10.21, 1.19], [3.75, 3.45, 1.04], [10.37, 11.63, 11.61], [5.08, 9.32, 0.91], [10.15, 10.63, 2.99], [0.05, 8.15, 12.04], [9.82, 8.4, 9.6], [0.84, 10.89, 5.37], [4.14, 3.29, 6.89], [0.57, 10.46, 7.67], [11.37, 3.73, 4.22], [8.87, 8.31, 7.48], [12.17, 5.34, 2.82], [6.58, 5.27, 9.8], [4.45, 7.92, 9.88], [3.1, 12.06, 11.69], [4.33, 9.8, 5.62], [7.0, 0.35, 0.93], [8.03, 3.36, 9.72], [5.6, 2.24, 0.11], [8.03, 9.74, 3.32], [2.24, 0.45, 4.76], [0.45, 7.16, 7.24], [2.34, 2.56, 10.18], [10.33, 7.16, 11.57], [6.05, 9.08, 7.84], [2.87, 4.23, 8.67], [9.11, 3.18, 11.85], [0.2, 1.62, 9.69], [9.02, 5.59, 6.55], [11.79, 0.13, 8.05], [6.43, 10.51, 9.75], [1.66, 6.57, 0.6], [4.23, 5.57, 10.08], [11.43, 1.41, 6.15], [4.38, 1.41, 10.61], [1.96, 9.78, 10.12], [11.68, 3.88, 9.43], [10.84, 7.24, 3.18], [7.2, 10.67, 5.42], [7.39, 3.58, 3.1], [12.02, 8.67, 8.93], [8.86, 10.5, 10.21], [1.49, 0.78, 0.73], [5.29, 7.0, 0.81], [5.63, 1.39, 6.94], [9.69, 0.54, 2.67], [10.86, 4.77, 11.49], [8.47, 7.89, 0.47], [1.72, 2.96, 0.06], [9.72, 4.01, 8.19], [7.81, 1.47, 8.28], [2.52, 2.79, 5.18], [11.5, 1.41, 3.77], [0.92, 0.21, 2.89], [0.21, 4.69, 0.6], [8.37, 7.48, 2.81], [9.19, 10.54, 6.68], [3.35, 4.03, 3.26], [4.59, 10.22, 11.32], [7.46, 1.19, 3.12], [9.08, 4.0, 4.79], [3.06, 8.95, 7.38], [5.03, 5.37, 6.21], [9.3, 2.38, 6.54], [10.98, 10.2, 5.18], [4.15, 8.16, 3.94], [7.08, 6.16, 12.0], [2.03, 6.03, 2.98], [6.89, 6.11, 7.55], [3.56, 10.0, 2.56], [9.46, 12.06, 8.49], [9.28, 0.96, 0.34], [11.14, 7.76, 5.53], [4.15, 11.65, 4.2], [3.68, 5.6, 12.35], [11.75, 9.16, 1.9], [5.99, 6.81, 3.05], [1.18, 10.23, 3.04], [0.74, 4.86, 7.83], [0.27, 12.27, 11.35]]}}, "density": {"method": "It's an input.", "g_per_cm3": 2.25}, "pressure": {"method": "The static pressure at that density, in r²SCAN+rVV10 by our DFT code.", "known_error": "It was within 1.5 GPa of VASP's in 19 films. It depends on the quench, and isn't a prediction of a deposited film's stress.", "gpa": -2.3}, "thermal_conductivity": {"method": "Calculated by the harmonic theory of Allen and Feldman, in r²SCAN+rVV10 without spin, by our plane-wave PAW DFT code. That relaxed the cell's atoms again at its volume, to 0.003 eV/Å, and found its force constants by perturbation theory, at 500 eV and the k-point (¼, ¼, ¼). They were interpolated to 4×4×4 wavevectors. The long-ranged forces of the Born charges are left out in this cell, where the filled and empty levels at that k-point, which may be a defect's, lie within 0.5 eV, and the levels there are smeared by 0.05 eV. A mode's diffusivity sums its couplings to the others by the heat flux, and we gave that sum's delta function a Gaussian's standard deviation of 1.2 meV, which is four spacings of the lower half of the modes. The modes have Bose–Einstein statistics, and the structure is frozen at every temperature. Anharmonicity, the long free paths of sound waves, any electrons' heat and a film's interfaces are left out.", "known_error": "It failed its check, and can read far too low. For 17 films of silicon nitride, silicon and carbon at room temperature, it gave a median 0.7 of the measured value, and 0.4 to 1.0 for eight in ten. It told them apart no better than one constant does. Hydrogenated silicon came out at a third of the measured value, and a bulk diamond-like carbon at under a tenth. Three carbon films read 0.8 to 1.5 at room temperature, and 0.4 to 0.9 at 100 K.", "cautions": ["Some of these results are doubtful; see the notes after them."], "at_300_k_w_per_m_k": 0.756, "along_x_y_and_z_at_300_k_w_per_m_k": [0.826, 0.711, 0.731], "by_temperature_w_per_m_k": {"100 K": 0.457, "150 K": 0.6, "200 K": 0.68, "250 K": 0.727, "300 K": 0.756, "400 K": 0.788, "500 K": 0.804, "600 K": 0.813}, "notes_on_the_results": {"cautions": ["In this cell, halving or doubling the Gaussian changes the value at 300 K by 12%.", "In this cell, halving or doubling the Gaussian changes the value at 100 K by 19%."]}}, "run_times": ["r²SCAN+rVV10 relaxation, perturbation theory and Allen–Feldman sums in our DFT code (97 atoms): 706 s on 16 vCPUs (AMD EPYC)."]}